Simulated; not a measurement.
{"formula": "BaSr2PtO6", "space_group": "P2_1/c", "property": "relaxed structure and formation energy", "method": {"name": "r²SCAN", "program": "our DFT code", "known_error": "On oxides and halides in our tests, it missed measured formation enthalpies by 0.07 eV per atom and volumes by 1% on average. Its competing phases and elements may have used any of our builds. Put on one zero, their energies agreed within 0.13 meV per atom in nine of ten, but about one magnetic run in fifty ended in another state."}, "notes": ["A learned potential took the relaxation's first steps, and DFT finished it. No distortion of lower symmetry was looked for, except any that an order of spins or orbitals brings, so the crystal may be unstable against one.", "The values with spin–orbit coupling rest on a further run, with no atom moved and the spins started along c. All the others leave it out. In our tests on six compounds, our DFT code and VASP differed by 0.01 eV per atom on average in the coupling's effect on the formation energy.", "The hull is built from a list of measured and predicted phases of these elements, in the same method. Most of those were relaxed by a learned potential and then loosely by DFT, which in a few left the potential's cell as it was.", "In our tests the cohesive energies of 22 transition metals missed by 0.4 eV per atom on average, and a compound carries its elements' errors in proportion.", "The states at the Fermi level are averaged over about 0.1 eV.", "A label such as O1 counts that element's sites, in the structure's order.", "The formation energy is relative to bcc Ba, fcc Sr (ferromagnetic in r²SCAN, unlike the real metal; the moments lower that metal by about 8 meV per Sr atom), fcc Pt and O₂ molecules.", "Our list of phases has no other structure of this formula, so none was compared.", "Without a U, r²SCAN can turn an insulating oxide or halide with moments into a metal.", "The magnetic orders were compared without spin–orbit coupling, which is strong on Pt, and can change which is lowest.", "r²SCAN can give a metal moments that are too large, or that the real one lacks, and can choose the wrong order."], "caution": "Some of these results are doubtful; see the notes after them.", "values": {"formation_energy_eV_per_atom": -2.01, "energy_above_hull_meV_per_atom": 110, "cohesive_energy_eV_per_atom": 4.85, "band_gap_eV": 0.0, "states_at_fermi_level_per_eV_per_atom": 0.46, "unenhanced_sommerfeld_coefficient_mJ_per_K2_per_mol_of_atoms": 1.09, "density_g_per_cm3": 6.39, "volume_Å3_per_atom": 15.7, "magnetic_order": "ferromagnetic", "kind_of_order_is_decided_in_this_method": true, "net_moment_μB_per_formula_unit": 2.0, "formation_energy_with_spin_orbit_eV_per_atom": -2.034, "band_gap_with_spin_orbit_eV": 0.0, "states_at_fermi_level_with_spin_orbit_per_eV_per_atom": 0.23, "dimensions_of_bonding": 3, "is_polar": false, "nearest_neighbours_Å": {"Pt–O": 1.95, "Sr–O": 2.48, "Ba–O": 2.51}, "neighbours": {"Ba": "6 O (2 at 2.51, 2 at 2.60 and 2 at 2.67 Å) [BaO₆ octahedron, angles 80 to 100°]", "Sr": "7 O at 2.48 to 3.05 Å [1 more O at 3.39 Å]", "Pt": "6 O (2 at 1.95, 2 at 1.96 and 2 at 1.97 Å) [PtO₆ octahedron]", "O1": "1 Pt at 1.95 Å, 3 Sr (1 at 2.49, 1 at 2.77 and 1 at 3.05 Å) and 1 Ba at 2.51 Å", "O2": "1 Pt at 1.96 Å, 2 Sr at 2.55 and 2.66 Å and 1 Ba at 2.67 Å", "O3": "1 Pt at 1.97 Å, 2 Sr at 2.48 and 2.51 Å and 1 Ba at 2.60 Å"}, "shortest_distances_of_other_pairs_Å": {"Ba–Sr": 3.47, "Sr–Pt": 3.51}, "lowest_mixture_of_other_formulas": [{"formula": "Sr4PtO6", "space_group": "R-3c", "share_of_atoms": 0.367, "formation_energy_eV_per_atom": -2.488, "structure_is_from": "the Materials Project"}, {"formula": "BaPtO3", "space_group": "P6_3cm", "share_of_atoms": 0.333, "formation_energy_eV_per_atom": -1.738, "structure_is_by_analogy": true}, {"formula": "SrO2", "space_group": "C2/c", "share_of_atoms": 0.2, "formation_energy_eV_per_atom": -2.097, "structure_is_from": "OQMD"}, {"formula": "BaO2", "space_group": "I4/mmm", "share_of_atoms": 0.1, "formation_energy_eV_per_atom": -2.087, "structure_is_from": "the Materials Project"}], "energy_above_that_mixture_meV_per_atom": 110}, "structure": {"cell": {"a": 5.852, "b": 6.317, "c": 10.254, "beta": 124.08}, "sites": [["Ba", "2a", 0, 0, 0], ["Sr", "4e", 0.2206, 0.0502, 0.7352], ["Pt", "2d", 0.5, 0, 0.5], ["O", "4e", 0.1855, 0.1632, 0.4631], ["O", "4e", 0.2622, 0.7488, 0.414], ["O", "4e", 0.4046, 0.0779, 0.2895]], "relaxed_in": "r²SCAN", "before_relaxation": {"source": "a calculated one from the Alexandria database", "space_group": "P2_1/c", "cell": {"a": 5.915, "b": 6.404, "c": 10.401, "beta": 123.98}, "sites": [["Ba", "2a", 0, 0, 0], ["Sr", "4e", 0.2196, 0.0455, 0.7313], ["Pt", "2d", 0.5, 0, 0.5], ["O", "4e", 0.1862, 0.1614, 0.467], ["O", "4e", 0.2563, 0.7492, 0.4095], ["O", "4e", 0.4052, 0.0848, 0.2904]]}}, "notes_on_the_results": {"notes": ["Through its 6 O, Ba shares faces with 2 Sr, edges with 2 Sr, and corners with 4 Sr and 6 Pt. Through its 7 O, Sr shares a face with 1 Ba, edges with 1 Ba, 3 Sr and 3 Pt, and corners with 2 Ba, 4 Sr and 1 Pt. Through its 6 O, Pt shares edges with 6 Sr, and corners with 6 Ba and 2 Sr.", "The SrO₂ in the mixture lies 9 meV per atom below a measured form, which is in space group I4/mmm (COD 1010114).", "By the formula's charges, its Pt has four 5d electrons, and in an octahedron spin–orbit coupling usually leaves such an ion with no moment (J = 0). So the real crystal may well have no moments on Pt, and no order of them. In our tests K₂OsBr₆ and Ba₂YIrO₆ kept their moments even with the coupling, though both are really non-magnetic (Warzanowski et al., doi:10.1103/PhysRevB.108.125120, 2023; and Hammerath et al., arXiv:1707.06027, 2017)."]}, "run_times": {"relaxation_and_ground_state": ["The learned potential PET-MAD, first guess at the structure, which DFT may not use (20 atoms): 12 s on 4 vCPUs (AMD EPYC).", "Our DFT code, r²SCAN single point, 2 runs (20 atoms): 13 s (60 k-points, light settings) and 21 s (36 k-points, spin-polarised) on 4 vCPUs (AMD EPYC).", "Our DFT code, r²SCAN single point, 19 runs (spin-polarised): from 9 s (20 atoms, 60 k-points, light settings) to 2.9 min (80 atoms, 80 k-points) on 16 vCPUs (AMD EPYC), summing to 14 min.", "Our DFT code, r²SCAN relaxation, 6 runs (spin-polarised): from 27 s (40 atoms, 32 k-points, 7 steps) to 3.7 min (80 atoms, 36 k-points, 7 steps) on 16 vCPUs (AMD EPYC), summing to 9.1 min.", "Our DFT code, r²SCAN single point with band energies, 3 runs (20 atoms, 320 k-points, spin-polarised): from 49 s (bands at 10 k-points) to 70 s (bands at 218 k-points) on 16 vCPUs (AMD EPYC), summing to 3.0 min.", "Our DFT code, r²SCAN single point with density of states (20 atoms, 60 k-points, 480-point k-mesh for the density of states, spin-polarised): 26 s on 16 vCPUs (AMD EPYC).", "Our DFT code, r²SCAN+SOC single point with density of states (20 atoms, 60 k-points, 480-point k-mesh for the density of states): 2.1 min on 16 vCPUs (AMD EPYC).", "Together these used 7.7 vCPU-hours."]}}